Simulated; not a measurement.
{"formula": "ZrSnF6", "space_group": "Fm-3m", "property": "large polarons", "method": {"name": "r²SCAN, by Fröhlich's model and Feynman's solution of it, from the band masses, the Born charges and the vibrations at Γ", "program": "dft", "known_error": "In our tests on six simple semiconductors and halides, the electrons' coupling lay within 20% of the value that follows from measurements in five (listed by Devreese, arXiv:cond-mat/0004497) and was half of it in CuCl (whose measured phonon we took from memory), and holes, edges of d or f bands and compounds of Pb, Bi or Po weren't tested."}, "notes": ["Spin–orbit coupling is left out. Where an edge is made of the levels of Sn, other than s levels, it can change that carrier's mass severalfold, and the other values change with the mass.", "Masses are in electron masses, at the polar phonons' energy from each band edge, and α is the Fröhlich coupling. The model leaves out short-range forces, which can trap a carrier whatever its α.", "The remaining notes are on the crystal's structure and ground state.", "The gap of a halide in r²SCAN is typically 25 to 35% too narrow, by our tests."], "caution": "Some of these results are doubtful; see the notes after them.", "structure": {"cell": {"a": 8.829}, "sites": [["Zr", "4a", 0, 0, 0], ["Sn", "4b", 0.5, 0.5, 0.5], ["F", "24e", 0.2285, 0, 0]], "relaxed_in": "r²SCAN", "starting_structure": "a calculated one from the Open Quantum Materials Database"}, "values": {"electron_frohlich_coupling": null, "electron_polaron_binding_meV": null, "electron_polaron_mass_m_e": null, "hole_frohlich_coupling": null, "hole_polaron_binding_meV": null, "hole_polaron_mass_m_e": null, "mean_longitudinal_polar_phonon_meV": null}, "ground_state": {"method": "r²SCAN", "program": "dft", "energy_above_hull_meV_per_atom": 82, "magnetic_order": "none"}, "notes_on_the_results": {"notes": ["A vibration at Γ is too near zero to tell whether the crystal would distort. It lies at 12i cm⁻¹, and its kinetic energy is 100% F.", "ε∞ is 2.31. What follows is for the undistorted crystal, and leaves out any vibration that stays imaginary with the long wave's own field. By the others, 1/ε∞ − 1/ε₀, as a mean over directions, is 0.367. The longitudinal polar modes that screen most lie between 20 and 72 meV. One mean stands for them only roughly. Of all this, only ε∞ counts as a value.", "Electrons, at L: the conductivity mass is 1.4, and α uses ⟨√m⟩² = 1.4. Summed over the polar modes, α is 7.67, and with a mean phonon of 48 meV the length √(ħ/2mω) is 7.5 Å. The polaron is bound by 436 meV, and its mass is 35. The polaron's binding and mass are unsure, since so strongly coupled a carrier may well trap itself and hop, which a large polaron's model doesn't describe. None of these numbers for the electrons counts as a value, since the crystal may distort.", "Holes, at L: the conductivity mass is 0.76, and α uses ⟨√m⟩² = 0.77. Summed over the polar modes, α is 5.68, and with a mean phonon of 48 meV the length √(ħ/2mω) is 10.2 Å. The polaron is bound by 300 meV, and its mass is 4.5. The polaron's binding and mass are unsure, since so strongly coupled a carrier may well trap itself and hop, which a large polaron's model doesn't describe. None of these numbers for the holes counts as a value, since the crystal may distort.", "The remaining notes are on the crystal's structure and ground state.", "The crystal lies 82 meV per atom above another structure of this formula, a measured one (COD 1567866) in space group P2/c."]}, "run_times": {"this_property": ["r²SCAN DFPT Γ-point phonons, permittivity and Born charges with their ground state (8 atoms, 4×4×4 k-mesh, further k-points of its own for the field's response): 41 s on 4 vCPUs (Intel Xeon).", "r²SCAN single point with band energies (8 atoms, 4×4×4 k-mesh, bands at 35 k-points): 14 s on 4 vCPUs (Intel Xeon).", "Together these used 3.7 vCPU-minutes."]}}